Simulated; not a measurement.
{"formula": "Ta3Nb4W2", "space_group": "C2/m", "property": "optical response and colour of a metal", "method": {"name": "r²SCAN", "program": "dft", "known_error": "In our tests on 21 metals, its reflectance near 633 nm missed the measured one by 4 percentage points in the median, but by 19 to 28 in copper, TiN and AuAl₂, and in an earlier test by 38 in VN."}, "notes": ["The spectrum is that of independent particles, without local fields or spin–orbit coupling. The free electrons' damping isn't calculated, but taken as 0.1 eV. The transitions between bands are smeared by 0.1 eV, and their lifetimes, which would smooth peaks and dips, are left out.", "A reflectance is a flat surface's at normal incidence, and the colour is that of its mirror reflection in daylight. They and ε are means over polarisations. The film is free-standing and has that mean ε, and the sunlight is AM1.5G. The sphere is far smaller than the wavelength, and a value for a range is a mean over photon energy.", "The lowest plasmon is taken as the first energy at which ε₁ rises through zero with an ε₂ under 2, or under 5 if that zero is sharp. The strongest peak of energy loss can lie far higher. Over 8 eV ε₁ often grazes zero, so the plasmon can be many eV wide, and another zero could have counted. Its energy hasn't been tested against measurement."], "structure": {"cell": {"a": 13.868, "b": 3.251, "c": 7.342, "beta": 108.34}, "sites": [["Ta", "2a", 0, 0, 0], ["Ta", "4i", 0.1114, 0, 0.6767], ["Nb", "4i", 0.2195, 0, 0.3266], ["Nb", "4i", 0.4434, 0, 0.6664], ["W", "4i", 0.3306, 0, 0.9984]], "relaxed_in": "r²SCAN", "starting_structure": "a calculated one from the Alexandria database"}, "values": {"unscreened_plasma_energy_of_free_electrons_eV": 6.84, "least_unscreened_plasma_energy_over_polarisations_eV": 6.08, "polarisation_of_plasmon_and_onset": "in the direction in which the crystal conducts best", "lowest_plasmon_eV": 14.24, "interband_onset_eV": null, "reflectance_percent": {"450 nm": 51, "550 nm": 53, "633 nm": 54, "650 nm": 54}, "permittivity_at_633_nm": {"ε1": -0.78, "ε2": 19}, "interband_ε2": {"0.5 eV": 94, "0.75 eV": 31, "1 eV": 16, "1.25 eV": 13, "1.5 eV": 14, "2 eV": 19, "3 eV": 20, "5 eV": 22}, "plasmonic_quality_−ε1/ε2_at_633_nm": 0.04, "colour_CIELAB": {"L*": 78, "a*": 0, "b*": 2, "C*": 2}, "sunlight_absorbed_by_an_opaque_piece_percent": 33, "daylight_through_a_10_nm_film_percent": 23, "width_of_hyperbolic_range_eV": 0.0, "absorption_of_a_small_sphere_in_water_um2_per_um3": {"400 to 700 nm": 13, "700 to 1350 nm": 5.1}, "mean_interband_ε2_from_800_to_2500_nm": 26}, "ground_state": {"method": "r²SCAN", "program": "dft", "energy_above_hull_meV_per_atom": 22, "magnetic_order": "none"}, "notes_on_the_results": {"notes": ["The free electrons' plasma energy is 6.84 eV (7.8 along b, 6.5 along c and 6.1 perpendicular to the bc plane). The plasmon is given for light polarised in the direction in which the crystal conducts best. That polarisation's ε₁ first rises through zero at 2.39 eV, but with an ε₂ of 19 that is too damped to count as a plasmon. The lowest zero that is sharp, or has little loss, is the plasmon at 14.24 eV.", "Up to 8 eV, the mean ε₂ of the transitions between bands has local peaks of 20 at 3.0 eV and 22 at 5.1 eV. For light polarised in the direction in which the crystal conducts best, the ε₂ of the transitions between bands is already over 1 at 0.3 eV, the lowest energy that is looked at, so no onset is given. A clear window, in which it stays under 1 just above the plasmon, is looked for only where the plasmon lies under 5 eV.", "Between 0.5 and 5 eV, a small sphere of it in water absorbs with its most prominent peak at 3.92 eV, where its cross-section for each volume is 28 μm² per μm³ and ε is 0.73 + 14i for the polarisation that absorbs most. The sphere's plasmon needs ε₁ near −3.5 and a small ε₂.", "From 2.12 eV to 2.39 eV, ε₁ is negative for one polarisation and positive for another, and that is the widest of several such stretches. But to count as hyperbolic it has to be larger in size than ε₂ in both, and no such range is 0.05 eV wide. Within that stretch it comes nearest at 2.28 eV, where ε is −0.70 + 19i along b and 0.66 + 19i perpendicular to the bc plane."]}, "run_times": {"this_property": ["r²SCAN single point with independent-particle optics (9 atoms, 441 k-points, 155 bands, k·p interpolation between the k-points): 72 s on 16 vCPUs (AMD EPYC)."]}}